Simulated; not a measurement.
{"formula": "ZrAsO4", "space_group": "Cm", "property": "band gap", "method": {"name": "HSE06, without phonons or spin–orbit coupling, but for the values that name the coupling", "program": "dft"}, "notes": ["HSE06's band edges were sought on its k-mesh, at points where the ground state's bands lie at or near their edges, and where its own levels pointed to a narrower gap. So a place that symmetry doesn't fix is usually taken from those bands, and is only rough.", "Coordinates of k are in the reciprocal axes of the conventional cell."], "structure": {"cell": {"a": 8.721, "b": 6.669, "c": 6.525, "beta": 109.68}, "sites": [["Zr", "2a", 0, 0, 0], ["Zr", "2a", 0.4659, 0, 0.1937], ["As", "2a", 0.5447, 0, 0.7677], ["As", "2a", 0.9133, 0, 0.4271], ["O", "2a", 0.0278, 0, 0.689], ["O", "2a", 0.238, 0, 0.1572], ["O", "2a", 0.7157, 0, 0.3925], ["O", "2a", 0.7508, 0, 0.8863], ["O", "4b", 0.4712, 0.3129, 0.2909], ["O", "4b", 0.4924, 0.1815, 0.9395]], "relaxed_in": "r²SCAN", "starting_structure": "a calculated one from the Open Quantum Materials Database"}, "values": {"band_gap_eV": 5.35, "gap_type": "indirect", "valence_top_at": "near k = (0, 0.37, 0.5)", "conduction_bottom_at": "near k = (0.68, 0, −0.18)", "least_direct_gap_eV": 5.57, "least_direct_gap_at": "near k = (0.68, 0, −0.18)", "band_gap_with_spin_orbit_eV": 5.34}, "ground_state": {"method": "r²SCAN", "program": "dft", "energy_above_hull_meV_per_atom": 45, "band_gap_eV": 4.39, "magnetic_order": "none"}, "notes_on_the_results": {"notes": ["The gap with spin–orbit coupling is HSE06's, less the 0.01 eV that the coupling takes from the gap in r²SCAN on this structure."], "on_the_method": {"known_error": "In our tests on crystals other than halides to which it gave 4 to 6 eV, HSE06 missed 14 measured band gaps by 0.4 eV on average, nearly always too narrow, and 28 edges of absorption by as much, either way."}}, "run_times": {"this_property": ["HSE06 single point with band energies (12 atoms, 45 k-points, bands at 9 k-points): 29 s on 16 vCPUs (AMD EPYC).", "r²SCAN+SOC single point with band energies (12 atoms, 48 k-points, with a search for the band edges over many further k-points): 35 s on 16 vCPUs (AMD EPYC).", "Together these used 17 vCPU-minutes.", "Of these, the runs added for a study of the band edges with spin–orbit coupling (methods run: r²SCAN+SOC) used 9.3 vCPU-minutes.", "A calculation may also rest on runs that weren't added for it."]}}